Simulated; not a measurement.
{"formula": "Y2Si", "space_group": "Cmcm", "property": "relaxed structure and formation energy", "method": {"name": "r²SCAN", "program": "dft", "known_error": "On alloys and other crystals with few anions or none in our tests, it missed measured formation enthalpies by 0.05 eV per atom and volumes by 1.5% on average. Its competing phases and elements may have used one too. Put on one zero, their energies agreed within 0.13 meV per atom in nine of ten, but about one magnetic run in fifty ended in another state."}, "notes": ["A learned potential took the relaxation's first steps, and DFT finished it. No distortion of lower symmetry was looked for, except any that an order of spins or orbitals brings, so the crystal may be unstable against one.", "The hull is built from a list of measured and predicted phases of these elements, in the same method. Most of those were relaxed by a learned potential and then loosely by DFT, which in a few left the potential's cell as it was.", "In our tests the cohesive energies of 22 transition metals missed by 0.4 eV per atom on average, and a compound carries its elements' errors in proportion.", "The states at the Fermi level are averaged over about 0.1 eV.", "A label such as Y1 counts that element's sites, in the structure's order.", "The formation energy is relative to hcp Y (ferromagnetic in r²SCAN, unlike the real metal; the moments lower it by about 40 meV per atom) and diamond Si.", "Our list of phases has no other structure of this formula, so none was compared."], "values": {"formation_energy_eV_per_atom": -0.618, "energy_above_hull_meV_per_atom": 79, "cohesive_energy_eV_per_atom": 4.92, "band_gap_eV": 0.0, "states_at_fermi_level_per_eV_per_atom": 0.27, "unenhanced_sommerfeld_coefficient_mJ_per_K2_per_mol_of_atoms": 0.64, "density_g_per_cm3": 4.36, "volume_Å3_per_atom": 26.13, "magnetic_order": "none", "dimensions_of_bonding": 3, "is_polar": false, "nearest_neighbours_Å": {"Y–Si": 2.92}, "neighbours": {"Y1": "4 Si at 2.96 Å and 6 Y (2 at 3.21 and 4 at 3.60 Å)", "Y2": "4 Si (2 at 2.92 and 2 at 3.40 Å, the nearest two 91° apart) and 4 Y at 3.60 Å [1 more Si at 3.79 Å]", "Si": "8 Y (2 at 2.92, 4 at 2.96 and 2 at 3.40 Å) [1 more Y at 3.79 Å]"}, "lowest_mixture_of_other_formulas": [{"formula": "Y5Si3", "space_group": "P6_3/mcm", "share_of_atoms": 0.889, "formation_energy_eV_per_atom": -0.784, "structure_is_from": "the Materials Project"}, {"formula": "Y", "share_of_atoms": 0.111}], "energy_above_that_mixture_meV_per_atom": 79}, "structure": {"cell": {"a": 4.187, "b": 11.658, "c": 6.424}, "sites": [["Y", "4a", 0, 0, 0], ["Y", "4c", 0, 0.29, 0.25], ["Si", "4c", 0, 0.6151, 0.25]], "relaxed_in": "r²SCAN", "before_relaxation": {"source": "a calculated one from the Alexandria database", "space_group": "Cmcm", "cell": {"a": 4.209, "b": 11.494, "c": 6.433}, "sites": [["Y", "4a", 0, 0, 0], ["Y", "4c", 0, 0.2914, 0.25], ["Si", "4c", 0, 0.6141, 0.25]]}}, "notes_on_the_results": {"notes": ["No lower state came from starting with parallel spins.", "It has no gap, as the valence and conduction bands overlap, by at least 0.54 eV."]}, "run_times": {"relaxation_and_ground_state": ["The learned potential PET-MAD, first guess at the structure, which DFT may not use (6 atoms): 11 s on 4 vCPUs (AMD EPYC).", "r²SCAN single point, 5 runs (6 atoms): from 7 s (300 k-points, light settings) to 16 s (300 k-points, spin-polarised, light settings) on 4 vCPUs, summing to 52 s.", "r²SCAN relaxation (6 atoms, 240 k-points, 6 steps): 16 s on 4 vCPUs (Intel Xeon 6975P-C).", "r²SCAN single point with band energies, 4 runs (6 atoms, 300 k-points): from 4 s (bands at 21 k-points) to 33 s (bands at 795 k-points) on 4 vCPUs, summing to 58 s.", "Together these used 9.1 vCPU-minutes."]}}